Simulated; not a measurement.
{"formula": "KHF", "space_group": "C2/m", "property": "orbital make-up of the electronic states", "method": {"name": "r²SCAN+rVV10, with Löwdin's projections of the states", "program": "our DFT code", "known_error": "In our tests on 61 crystals, our DFT code and VASP agreed within 0.05 eV on a centre and 1 point on a share nine times in ten, but another choice of orbitals often changes a share by 10 to 60% of itself, and typically moves a centre by 0.1 eV, or by 0.3 for an early metal's d and 0.7 for a metal's p."}, "notes": ["Our DFT code projects the states on free atoms' orbitals, made orthogonal by Löwdin's method, and our own script averages over energy, so counts and shares are approximate.", "A shell's centre is the mean energy of the middle 80% of its filled states, over all its element's atoms, and its marks are the means around their 10% and 90% points. Its count includes its share of the bonds, so a formally empty shell has one too.", "What a shell has below the lowest energy that is counted, as in the 2s bands of N, O and F, is left out, so its count can be short.", "Energies are from the valence-band top, and states are counted down to −12 eV, or −17 for K 3p. A shell may have gaps between its marks, so its centre is a mean and needn't be a level. Weight in a distant band can pull a mark far out, and the centre too.", "The shares of the highest filled and the lowest empty state are means over any states that are degenerate with them. Those within 0.3 eV can differ, since a flatter band nearby can outweigh that state.", "The remaining notes are on the crystal's structure and ground state.", "The gap in r²SCAN+rVV10 is typically 20 to 30% too narrow, by our tests."], "caution": "Some of these results are doubtful; see the notes after them.", "values": {"filled_shells": {"K 3p": {"electrons_per_atom": 6.0, "centre_eV": -9.87, "lower_mark_eV": -10.1, "upper_mark_eV": -9.7}, "H 1s": {"electrons_per_atom": 1.0, "centre_eV": -4.09, "lower_mark_eV": -4.3, "upper_mark_eV": -3.5}, "F 2p": {"electrons_per_atom": 5.8, "centre_eV": -0.31, "lower_mark_eV": -0.6, "upper_mark_eV": -0.1}}, "shares_within_0.3_eV_of_the_valence_band_top_percent": {"F 2p": 96, "H 1s": 1, "the rest": 3}, "shares_within_0.3_eV_of_the_conduction_band_bottom_percent": {"H 1s": 24, "F 2p": 2, "the rest": 74}, "shares_of_the_highest_filled_state_percent": {"F 2p": 97, "H 1s": 2, "the rest": 2}, "shares_of_the_lowest_empty_state_percent": {"H 1s": 27, "F 2p": 2, "the rest": 71}}, "structure": {"cell": {"a": 14.915, "b": 3.658, "c": 3.694, "beta": 88.38}, "sites": [["K", "4i", 0.1599, 0, 0.2594], ["H", "4i", 0.4796, 0, 0.4421], ["F", "4i", 0.3347, 0, 0.2387]], "relaxed_in": "r²SCAN+rVV10", "starting_structure": "a calculated one from the Alexandria database"}, "ground_state": {"method": "r²SCAN+rVV10", "program": "our DFT code", "energy_above_hull_meV_per_atom": 50, "magnetic_order": "none"}, "notes_on_the_results": {"notes": ["The highest energy at which K 3p holds most of the states is −9.63 eV, and the next band begins 5.25 eV above that.", "The rest of the states lies in shells that aren't named, such as most elements' outer s, or in no orbital, as between the atoms. At the conduction-band bottom it is so large that the named shells are a poor description. Most metals' empty p shells aren't projected on, so their neighbours' counts and shares take in part of that weight."]}, "run_times": {"this_property": ["Our DFT code, r²SCAN+rVV10 single point with density of states (6 atoms, 7×7×7 k-mesh, 3,840-point k-mesh for the density of states): 25 s on 16 vCPUs (Intel Xeon)."]}}